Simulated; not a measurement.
{"step": "Al(EtCp)Cl* → Al(EtCp)* + Cl*", "abbreviations": {"EtCp": "ethylcyclopentadienyl, C7H9"}, "face": "NiAl(110)", "about": "Part of a network of reactions for the thermal atomic layer deposition of NiAl on itself. The slab was cut from the crystal at rev-vdW-DF2's lattice (a = 2.881 Å), and is 6.2 Å thick, with its lowest 50% of atoms held and Al and Ni outermost. In rev-vdW-DF2 it had the lowest surface energy of 8 endings of 5 low-index faces that aren't polar, each in its smallest cell, at chemical potentials midway between those of the film's equilibria with its two neighbouring solids. In rev-vdW-DF2's tests of this slab with Cl, CO and an adatom, a finer k-mesh than the energies' moved an energy of adsorption by up to 0.02 eV (1.2%), a wider cell (where the site was the same) by 0.01 eV (1.1%), and more held layers by 0.04 eV (2.9%), where the percentages are of those energies' mean size.", "method": "Plane-wave PAW DFT in our DFT code. rev-vdW-DF2 made the structures and vibrations, from starts that learned potentials proposed, and r²SCAN+rVV10, optB88-vdW and RPBE are single points on those structures. optB88-vdW is close kin to rev-vdW-DF2, so their agreement shows little, and RPBE has no dispersion, so it binds large fragments too weakly. A star marks what is adsorbed. Each fragment is alone in its cell on a clean face, where a film that grows is crowded and rough. Energies are electronic, with no zero-point energy unless they say so. The slab is Al32Ni32, with its lowest 32 atoms held, in a cell of 0.94 nm² by 25 Å, with a dipole correction. Its k-mesh is 2×2 shifted for structures and 3×3 for energies, which are extrapolated from a Gaussian smearing of 0.2 eV. Each energy had a search for lower electronic states. rev-vdW-DF2's also tested for a magnet, and the other methods have spin only where it found one. Wavenumbers are with the slab held still, so by the reduced mass the stretch of a bond to one of its atoms is too low, by up to about half where that atom is much the lighter. Reactants and products are each at their lowest found, and apart, from runs that aren't among those timed here. Atoms count as bonded within 1.22 times the sum of their covalent radii plus 0.1 Å, and hollows of different stacking aren't told apart.", "search": "The learned potential PET-MAD began 18 scans and 40 guesses with the bonds half made, and refined the lowest, which it also tried at 24 other places. Another learned potential climbed from 32 copies of the lowest tops. DFT tried 3 of the lowest paths, and a lower one may exist. Moves between sites and conformers are taken to be faster than the step. One calculator jumped between all these structures, which is the likely cause of any warning on its trajectory's energy.", "known_errors": ["Against 15 barriers of small molecules on Ru, Rh, Ir and NiAl, derived from measurements (three are those of functionals that match molecular beams, one of them RPBE), the mean absolute error was 0.41 eV (46% of the mean size) in rev-vdW-DF2, 0.50 (55%) in r²SCAN+rVV10, 0.35 (39%) in optB88-vdW and 0.16 (18%) in RPBE. On average rev-vdW-DF2 put the 7 from the gas 0.56 eV (77%) too low, the 5 splittings on the surface 0.29 eV (31%) too low and the 3 recombinations 0.28 eV (22%) too high. In rev-vdW-DF2, 29 differences between them of over 0.2 eV (0.87 on average) were 58% off, and 86% had the right sign. So rev-vdW-DF2 missed our pass mark (0.2 eV and 25%, with differences under 50% off and 85% right in sign). RPBE met it. Trends between faces are barely tested. No measured case had a halogen, a precursor or a large ligand, or was on Mo or a silicide.", "In all 26 whole reactions that were checked against tabulated enthalpies (of metal halides, carbonyls and RuO₄), all four methods put the way from the gaseous precursor to the film too far uphill, by a mean 1.6 to 1.9 eV a molecule (47% to 57% of the mean size). Their spread doesn't show this error, and how it's shared among the steps is unknown.", "A random 162 steps were searched again on PET-MAD alone, about three times as hard and from another seed. In rev-vdW-DF2 its top was over 0.1 eV lower (about 14% of a typical barrier) in 24, and that much higher in 11. Only 10 of the lower ones were converged saddles that lead to the products, and those were at most 0.5 eV lower.", "As a test of the program alone, VASP made r²SCAN+rVV10 single points on the same structures for 1099 steps of smaller fragments without spin. Its barriers differed from our DFT code's by a mean 0.004 eV (0.6% of their mean size), and by at most 0.03."], "outcome": "The top is a saddle that was converged on DFT's forces, with a negative curvature along its mode. DFT relaxations from its two sides gave the structures before and after it. Those could stop at 0.05 eV/Å, so either may be a shelf and no true minimum.", "top_above_the_reactants_eV": {"rev-vdW-DF2": 0.13, "r²SCAN+rVV10": 0.08, "optB88-vdW": 0.16, "RPBE": 0.12, "range": "0.08 eV, 65% of their mean size (0.08 eV without RPBE)"}, "reaction_energy_eV": {"rev-vdW-DF2": 0.04, "r²SCAN+rVV10": -0.13, "optB88-vdW": 0.13, "RPBE": -0.03, "range": "0.26 eV, of values near zero (0.26 eV without RPBE)", "signs": "differ"}, "rates": {"about": "By transition-state theory, at kT/h over the highest in free energy of the top and the two sides, with no tunnelling, diffusion or count of equivalent paths. Where two fragments meet, a constant is per site, and is to be multiplied by both coverages. The adsorbate's atoms vibrate harmonically on a rigid slab, with imaginary modes and those under 50 cm⁻¹ raised to that, which understates the entropy of what is loosely bound.", "°C": [200, 300, 400], "forward": {"rev-vdW-DF2_zero_point_change_to_the_top_eV": 0.01, "rev-vdW-DF2_prefactor_over_the_top_at_300_°C_per_s": "2.5e+12", "log10_rate_constant_per_s": {"rev-vdW-DF2": [10.9, 11.1, 11.3], "r²SCAN+rVV10": [11.4, 11.5, 11.7], "optB88-vdW": [10.6, 10.9, 11.1], "RPBE": [11.0, 11.2, 11.4], "range": [0.8, 0.6, 0.6], "range_without_RPBE": [0.8, 0.6, 0.6]}}, "backward": {"rev-vdW-DF2_zero_point_change_to_the_top_eV": -0.01, "rev-vdW-DF2_prefactor_over_the_top_at_300_°C_per_s": "3.3e+12", "log10_rate_constant_per_s": {"rev-vdW-DF2": [11.7, 11.8, 12.0], "r²SCAN+rVV10": [10.3, 10.7, 11.0], "optB88-vdW": [12.3, 12.3, 12.4], "RPBE": [11.1, 11.3, 11.5], "range": [2.0, 1.6, 1.4], "range_without_RPBE": [2.0, 1.6, 1.4]}}}, "in_rev-vdW-DF2": {"apart": {"Al(EtCp)Cl*": "Al to 2 Al and 2 Ni; Cl to 1 Al", "Al(EtCp)*": "Al to 2 Al and 2 Ni", "Cl*": "Cl to 1 Al and 2 Ni"}, "along_the_path": {"before": {"eV_against_the_top_on_the_structures_mesh": -0.12, "parting_Al1–Cl18_Å": 2.32, "bonded": "Al to 2 Al and 2 Ni; Cl to 1 Al"}, "top": {"eV_against_the_top_on_the_structures_mesh": 0.0, "parting_Al1–Cl18_Å": 2.95, "bonded": "Al to 2 Al and 2 Ni; Cl to 1 Al"}, "after": {"eV_against_the_top_on_the_structures_mesh": -0.06, "parting_Al1–Cl18_Å": 3.56, "bonded": "Al to 2 Al and 2 Ni; Cl to 1 Al and 1 Ni"}}, "at_the_top": {"bonds_to_the_slab_Å": {"Al1–Ni(s)": [2.42, 2.46], "Al1–Al(s)": [2.82, 2.91], "Cl18–Al(s)": [2.3]}, "own_bonds_Å": {"C2–C6": 1.53, "Al1–C9": 2.37, "C6–C9": 1.5, "Al1–C10": 2.41, "C9–C10": 1.43, "Al1–C12": 2.31, "C10–C12": 1.42, "Al1–C14": 2.16, "C12–C14": 1.42, "Al1–C16": 2.18, "C9–C16": 1.43, "C14–C16": 1.44}, "bader_charge_e": 0.04, "bader_charges_e": {"Al1": 1.6, "C2": 0.03, "C6": 0.06, "C9": -0.14, "C10": -0.19, "C12": -0.19, "C14": -0.28, "C16": -0.29, "Cl18": -0.8}, "work_function_eV": {"clean": 4.89, "with_it": 4.2}, "d_band_centre_of_the_bonded_atoms_when_clean_eV": -1.53, "largest_move_of_a_slab_atom_Å": 0.14, "wavenumbers_cm-1": "36i 18 46 57 63 86 91 117 158 174 195 216 229 245 327 417 458 581 593 634 756 785 798 838 847 879 905 974 1012 1037 1048 1054 1063 1191 1219 1248 1300 1341 1358 1369 1391 1423 1442 1449 1467 2846 2934 2951 2998 3021 3126 3136 3142 3153", "structure_Å": "Al1 0.00 0.00 1.90; C2 0.58 -4.11 3.77; H3 1.29 -4.13 2.94; H4 1.15 -4.00 4.71; H5 0.07 -5.08 3.78; C6 -0.43 -2.97 3.62; H7 -1.19 -3.02 4.41; H8 -0.99 -3.11 2.67; C9 0.19 -1.60 3.63; C10 1.52 -1.25 3.28; H11 2.29 -1.93 2.93; C12 1.69 0.15 3.46; H13 2.60 0.72 3.25; C14 0.45 0.70 3.90; H15 0.24 1.74 4.12; C16 -0.48 -0.39 3.99; H17 -1.52 -0.31 4.31; Cl18 -2.34 1.75 2.26; Al(s) -1.82 1.33 0.06; Al(s) 1.65 -1.13 -0.08; Ni(s) 0.71 1.21 -0.12; Ni(s) -0.87 -1.03 -0.11"}}, "run_times": ["a search for a fragment's poses with the learned potential PET-MAD (82 atoms): 935 s on 16 vCPUs (AMD EPYC).", "a search for a step's saddles with the learned potential PET-MAD (82 atoms): 610 s on 16 vCPUs (AMD EPYC).", "rev-vdW-DF2 search for a saddle and its ends in our DFT code, with the learned potential PET-MAD choosing the steps, 2 runs (82 atoms): 267 to 542 s each on 16 vCPUs (AMD EPYC).", "rev-vdW-DF2 relaxation of a slab in our DFT code (64 atoms): 23 s on 16 vCPUs (AMD EPYC).", "rev-vdW-DF2 single point on a slab in our DFT code, with a search for lower electronic states, 3 runs (64 to 82 atoms): 12 to 301 s each on 16 vCPUs (AMD EPYC).", "r²SCAN+rVV10 single point on a slab in our DFT code, with a search for lower electronic states, 2 runs (64 to 82 atoms): 68 to 203 s each on 16 vCPUs (AMD EPYC).", "optB88-vdW single point on a slab in our DFT code, with a search for lower electronic states, 2 runs (64 to 82 atoms): 25 to 63 s each on 16 vCPUs (AMD EPYC).", "RPBE single point on a slab in our DFT code, with a search for lower electronic states, 2 runs (64 to 82 atoms): 17 to 36 s each on 16 vCPUs (AMD EPYC).", "searches for saddles and their ends with a learned potential, and not DFT (82 atoms): 26 s on one shared H100.", "rev-vdW-DF2 force constants of an adsorbate by finite differences in our DFT code, 3 runs (82 atoms): 349 to 493 s each on 16 vCPUs (AMD EPYC)."]}